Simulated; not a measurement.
{"formula": "NiSe2", "space_group": "P-3m1", "property": "Bader charges", "method": {"name": "r²SCAN+rVV10, with Bader's analysis of the density", "program": "our DFT code", "known_error": "In our tests on over 100 crystals, our DFT code's and VASP's mean charges of an element differed by 0.01 e in the median, and by about 0.3 e at most, in perchlorates, where our DFT code's match a calculation with all the electrons."}, "notes": ["A Bader charge is not an oxidation state: in a salt it's usually smaller, and in an alloy it also counts how the atoms share the space.", "Our own script averages the atoms' charges, and gives any maximum of the density on a bond between two like atoms of a non-metal or metalloid to those atoms.", "Electrons between the atoms, as in an electride, count as an atom's unless the density has a maximum there."], "caution": "The crystal's structure or ground state is in some doubt; see the notes after the results.", "structure": {"cell": {"a": 3.545, "c": 4.974}, "sites": [["Ni", "1a", 0, 0, 0], ["Se", "2d", "1/3", "2/3", 0.2453]], "relaxed_in": "r²SCAN+rVV10", "starting_structure": "a calculated one from the Open Quantum Materials Database"}, "values": {"mean_charges_e": {"Ni": 0.48, "Se": -0.24}, "mean_basin_volumes_Å3": {"Ni": 10.4, "Se": 21.9}}, "ground_state": {"method": "r²SCAN+rVV10", "program": "our DFT code", "energy_above_hull_meV_per_atom": 5, "magnetic_order": "none"}, "notes_on_the_results": {"notes": ["The remaining notes are on the crystal's structure and ground state.", "The crystal lies 5 meV per atom above another structure of this formula, a measured one (COD 1537617) in space group Pa-3."]}, "run_times": {"this_property": ["Our DFT code, r²SCAN+rVV10 single point with Bader charges (3 atoms, 4,500 k-points): 19 s on 4 vCPUs (AMD EPYC)."]}}